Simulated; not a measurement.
{"formula": "CdVSbO6", "space_group": "P-31c", "property": "effective masses", "method": {"name": "r²SCAN without spin–orbit coupling or phonons, as the bare bands' conductivity masses, averaged over each edge's carriers at 300 K", "program": "The DFT code and BoltzTraP2 26.3.1", "known_error": "In our tests against HSE06 with spin–orbit coupling, r²SCAN's mean masses were 8% off for the electrons of 12 semiconductors and 13% off for the holes of nine, which were mostly too light."}, "notes": ["A carrier's mass is the harmonic mean over directions.", "The distance to the next band is the least at one k-point, among the states within 0.1 eV of the edge.", "Values are capped at 50 mₑ. A heavier mass is only rough, and the interpolation's noise can make it far too light.", "The remaining notes are on the crystal's structure and ground state.", "The gap in r²SCAN is typically 20 to 30% too narrow, by our tests."], "values": {"electron_mass_mₑ": 1.3, "electron_masses_by_direction_mₑ": {"in the ab plane": 0.88, "along c": "over 50"}, "electron_density_of_states_mass_mₑ": 2.7, "effective_density_of_conduction_states_at_300_K_per_cm3": 1.1e+20, "conduction_bottom_at": "Γ", "distance_to_the_next_conduction_band_eV": 0.0, "hole_mass_mₑ": 2.5, "hole_masses_by_direction_mₑ": {"in the ab plane": 2.8, "along c": 2.0}, "hole_density_of_states_mass_mₑ": 5.8, "effective_density_of_valence_states_at_300_K_per_cm3": 3.5e+20, "valence_top_at": "M", "distance_to_the_next_valence_band_eV": 0.1}, "structure": {"cell": {"a": 5.119, "c": 9.573}, "sites": [["Cd", "2b", 0, 0, 0], ["V", "2c", "1/3", "2/3", 0.25], ["Sb", "2d", "2/3", "1/3", 0.25], ["O", "12i", 0.0145, 0.379, 0.14]], "relaxed_in": "r²SCAN", "starting_structure": "a calculated one from the Alexandria database"}, "ground_state": {"method": "r²SCAN", "program": "dft", "energy_above_hull_meV_per_atom": 87, "magnetic_order": "none"}, "notes_on_the_results": {"notes": ["Electrons, whose edge lies at Γ: 0.88 mₑ in the ab plane and 120 along c, with a harmonic mean of 1.32. Their density-of-states mass, with all bands and valleys, is 2.69 mₑ. At the edge's own wavevector, the next band lies 0.03 eV higher. Among the states within 0.1 eV of the edge, that vertical distance falls to zero."]}, "run_times": {"this_property": ["r²SCAN single point with band energies (18 atoms, 48 k-points, bands at 40 k-points): 17 s on 4 vCPUs (Intel Xeon).", "r²SCAN single point with band energies, 4 runs (18 atoms, 48 k-points): from 5 s (bands at 54 k-points) to 34 s (bands at 320 k-points) on 16 vCPUs (Intel Xeon), summing to 69 s.", "BoltzTraP2, band interpolation and Boltzmann transport (18 atoms, 8 bands, 284 irreducible k-points): 7 s on 4 vCPUs (AMD EPYC).", "Together these used 20 vCPU-minutes."]}}